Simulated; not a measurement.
{"formula": "Cs2KNpO4", "space_group": "P2/m", "property": "refractive index and optical absorption", "method": {"name": "r²SCAN by independent particles, moved to HSE06's gap, without excitons, local fields, phonons or spin–orbit coupling", "program": "dft", "known_error": "We have no test on magnets, and in our tests on 54 other crystals with direct gaps over 1.2 eV, it missed the refractive index measured below the gap by 3% on average."}, "notes": ["Spin–orbit coupling, which is left out, splits a partly filled f shell, and may change the gap and this spectrum markedly.", "The onsets share the error of HSE06's gap. We have no test on such magnets, and in our tests on four magnetic dioxides of actinides HSE06 missed the measured gap by 0.3 eV on average.", "Coordinates of k are in the reciprocal axes of the conventional cell.", "The remaining notes are on the crystal's structure and ground state.", "A partly filled 5f shell has several states in r²SCAN, and a calculation can end in one that is up to 0.1 eV per atom above the lowest, with another gap and another ranking of the magnetic orders.", "The ground state's moments on neptunium are the spins alone, without the orbital moments that spin–orbit coupling brings. The real moments on neptunium, and their order, may be quite different, or they may vanish.", "r²SCAN puts the filled 5f levels of neptunium too high and the empty ones too low, so the real gap may be much wider than r²SCAN's, as it was by 1.5 to 2 eV in our tests of three dioxides.", "With spin–orbit coupling a gap in r²SCAN is usually too narrow, so it needn't be nearer the real one than the gap without.", "r²SCAN can choose the wrong magnetic order, or give one to a crystal that really has none."], "caution": "Some of these results are doubtful; see the notes after them.", "structure": {"cell": {"a": 6.675, "b": 3.648, "c": 7.215, "beta": 110.88}, "sites": [["Cs", "1a", 0, 0, 0], ["Cs", "1e", 0.5, 0.5, 0], ["K", "1f", 0, 0.5, 0.5], ["Np", "1g", 0.5, 0, 0.5], ["O", "2m", 0.3143, 0, 0.6598], ["O", "2n", 0.3102, 0.5, 0.3191]], "relaxed_in": "r²SCAN", "starting_structure": "a calculated one from the Alexandria database"}, "values": {"refractive_index_at_long_wavelengths": 1.88, "electronic_permittivity": 3.53, "refractive_index_at_589_nm": 1.94, "refractive_index_at_589_nm_by_polarisation": {"at 51° from a": 1.83, "at 30° from c": 1.95, "along b": 2.04}, "birefringence_at_long_wavelengths": 0.136, "birefringence_at_589_nm": 0.213, "abbe_number": 13, "onset_of_direct_absorption_at_1_per_μm_eV": 2.96, "onset_above_band_gap_eV": 0.04, "onset_of_direct_absorption_at_10_per_μm_eV": 3.0, "direct_absorption_at_589_nm_per_μm": 0, "efficiency_of_an_ideal_solar_cell_0.5_μm_thick_by_direct_absorption_percent": 4.9}, "ground_state": {"method": "r²SCAN", "program": "dft", "energy_above_hull_meV_per_atom": 46, "magnetic_order": "ferromagnetic", "kind_of_order_is_decided_in_this_method": false}, "notes_on_the_results": {"notes": ["Every transition is moved up by 1.61 eV, which makes the least direct gap 2.92 eV, as in HSE06. That is also its band gap.", "The transition across r²SCAN's least direct gap, at the zone-boundary point k = (0.5, 0, 0), is forbidden or nearly so: its Kane energy 2|p|²/m is under 0.01 eV. No transition at that point up to 3.0 eV higher has a mean Kane energy of 1 eV. But absorption is strong just above that gap, so the transition across the least direct gap doesn't describe the edge.", "Some polarisation reaches 1 per μm at 2.95 eV, and at 3.83 eV all of them do, a spread of 0.88 eV. The first polarisation lies along b and the last at 31° from a, 90° apart.", "Up to 10 eV, the mean ε₂, smoothed by 0.1 eV, has peaks of 1.5 at 3.1 eV, 3.0 at 7.3 eV and 3.6 at 8.4 eV.", "Sunlight (AM1.5G) offers 2.3 mA/cm² above the band gap of 2.92 eV, of which a film 500 nm thick on a mirror, with no reflection at its front, absorbs 2.0. With only the radiative loss of a perfect absorber with that gap, a film's efficiency would be 4.9%. That is as uncertain as the absorption near the edge.", "The shift exceeds the gap that it corrects, so the strength of the absorption near the edge is uncertain. Where that absorption is strong, the index is uncertain too, even at long wavelengths. In a magnet one shift for all transitions is crude, and those within an ion's own shell, which colour many such crystals, are missing. With Np, spin–orbit coupling could lower the edge by anything from almost nothing to about 1.2 eV, and no value from this spectrum is corrected for that. If p, d or f levels of Np form a band edge, spin–orbit coupling mixes them, which can brighten a weak or forbidden transition, though not one that parity forbids, and can shrink the spread between polarisations. r²SCAN misplaces the f levels of Np, so the transitions from or to them are unreliable.", "The remaining notes are on the crystal's structure and ground state.", "The magnetic order is undecided, since the lowest states are too close to rank with confidence."]}, "run_times": {"this_property": ["HSE06 single point with band energies, 2 runs (8 atoms, 48 k-points, bands at 6 k-points, spin-polarised): 2.0 to 5.3 min each on 16 vCPUs (Intel Xeon).", "PBEsol+U single point, 3 runs (8 atoms, 16 k-points, spin-polarised): 11 to 30 s each on 4 vCPUs (Intel Xeon), summing to 58 s.", "PBEsol+U search for the lowest filling of the orbitals (8 atoms, 16 k-points, spin-polarised, light settings): 2.0 min on 4 vCPUs (Intel Xeon).", "r²SCAN single point with independent-particle optics, 2 runs (8 atoms, 240 k-points, spin-polarised): 17 s (1 k-point for the optics, 24 empty bands) and 3.5 min (44 empty bands, k·p interpolation between the k-points) on 16 vCPUs.", "Together these used 3.2 vCPU-hours."]}}